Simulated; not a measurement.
{"formula": "BaAg2", "space_group": "P6/mmm", "property": "pair of antisites", "of": {"defect": "Ag and Ba on each other's sites", "charge": 0}, "method": {"name": "r²SCAN supercell, relaxed in a fixed cell", "program": "dft", "known_error": "It wasn't checked against measurement; in our tests larger cells changed it by up to 0.52 eV, and may change it by more where the two atoms aren't neighbours or leave their sites."}, "notes": ["Two nearby atoms of unlike elements, from among Ag and Ba, were exchanged in a supercell of 48 atoms that repeats every 9.7 Å, and all atoms were relaxed in the fixed cell."], "caution": "The crystal's structure or ground state is in some doubt; see the notes after the results.", "values": {"energy_to_exchange_two_nearby_atoms_eV": 3.13}, "structure": {"cell": {"a": 4.859, "c": 4.363}, "sites": [["Ba", "1a", 0, 0, 0], ["Ag", "2d", "1/3", "2/3", 0.5]], "relaxed_in": "r²SCAN", "starting_structure": "a measured one from the Crystallography Open Database"}, "ground_state": {"method": "r²SCAN", "program": "dft", "energy_above_hull_meV_per_atom": 0, "magnetic_order": "none"}, "notes_on_the_results": {"notes": ["The cheapest pair that stays exchanged is Ag–Ba (6.02 Å), whose exchange takes 3.13 eV.", "The mean distance to the atoms that were nearest to each site goes from 2.81 to 3.51 Å with Ba on Ag's site (3 Ag) and from 3.55 to 3.26 Å with Ag on Ba's site (12 Ag, which end at 2.91 to 4.12 Å). Those atoms are each site's nearest before the swap, and needn't be so afterwards. The distances that shorten by 0.4 Å or more, to under 3.6 Å, are 2 Ag–Ba from 4.36 to 3.51 Å, 6 Ag–Ag from 3.55 to 2.92 Å, 3 Ag–Ag from 4.36 to 2.94 Å and 3 Ag–Ag from 3.55 to 3.08 Å. In all, 4 Ag move by 0.8 to 1.2 Å.", "A learned potential (PET-OMat) gave DFT its first guess. It also pushed the atoms around this pair to look for other minima, and the lowest that it reached in that way led DFT to the same energy as another starting structure. Ag–Ba (3.55 Å) doesn't count, since on relaxing one of the two atoms goes back to its own site. But the exchange of Ag–Ba (3.55 Å) then leaves another defect, with an atom of Ag 2.3 Å from the nearest Ag site. That takes only about 1.6 eV, on the relaxation's k-points and with no further check, so the crystal may disorder more easily than its swap suggests.", "The remaining notes are on the crystal's structure and ground state.", "The crystal's relaxation moved far from the starting structure.", "Its volume ends 6% larger than in the measured structure from which it began, which is beyond the usual error.", "The crystal's relaxation began in space group Imma with 6 atoms in the primitive cell, and ended within 0.03 Å of the higher symmetry of space group P6/mmm."]}, "run_times": {"this_property": ["The learned potential PET-OMat, relaxations of a supercell with an antisite pair, 2 runs (48 atoms, 1 defect position): 29 to 44 s each on 16 vCPUs (Intel Xeon).", "r²SCAN relaxation in a fixed cell, 4 runs (48 atoms, 18 k-points): from 71 s (4 steps) to 6.3 min (16 steps) on 16 vCPUs (Intel Xeon), summing to 12 min.", "r²SCAN single point, 7 runs (48 atoms): from 3.0 min (144 k-points) to 4.2 min (18 k-points, spin-polarised) on 16 vCPUs (Intel Xeon), summing to 25 min.", "r²SCAN single point, 2 runs (3 atoms): 8 s (288 k-points) and 21 s (2,304 k-points) on 4 vCPUs (Intel Xeon).", "Together these used 10 vCPU-hours.", "Its runs, timed or not, include those on the perfect crystal."]}}